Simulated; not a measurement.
{"formula": "La3N2Br3", "space_group": "Cmcm", "property": "Bader charges", "method": {"name": "r²SCAN+rVV10, with Bader's analysis of the density", "program": "our DFT code", "known_error": "In our tests on over 100 crystals, our DFT code's and VASP's mean charges of an element differed by 0.01 e in the median, and by about 0.3 e at most, in perchlorates, where our DFT code's match a calculation with all the electrons."}, "notes": ["Sites are numbered by element in the order of the structure's list, and are given only where an element's atoms differ by 0.05 e or more.", "A Bader charge is not an oxidation state: in a salt it's usually smaller, and in an alloy it also counts how the atoms share the space.", "Our own script averages the atoms' charges, and gives any maximum of the density on a bond between two like atoms of a non-metal or metalloid to those atoms.", "The remaining notes are on the crystal's structure and ground state.", "The gap in r²SCAN+rVV10 is typically 20 to 30% too narrow, by our tests."], "caution": "The crystal's structure or ground state is in some doubt; see the notes after the results.", "structure": {"cell": {"a": 4.026, "b": 14.054, "c": 13.855}, "sites": [["La", "4c", 0, 0.2105, 0.25], ["La", "8f", 0, 0.1514, 0.5354], ["N", "8f", 0, 0.2656, 0.0873], ["Br", "4c", 0, 0.8721, 0.25], ["Br", "8f", 0, 0.4441, 0.6211]], "relaxed_in": "r²SCAN+rVV10", "starting_structure": "a calculated one from the Alexandria database"}, "values": {"mean_charges_e": {"La": 1.87, "N": -1.67, "Br": -0.75}, "charges_of_unlike_sites_e": {"Br1": -0.7, "Br2": -0.78}, "mean_basin_volumes_Å3": {"La": 21.5, "N": 16.4, "Br": 32.8}}, "ground_state": {"method": "r²SCAN+rVV10", "program": "our DFT code", "energy_above_hull_meV_per_atom": 78, "magnetic_order": "none"}, "notes_on_the_results": {"notes": ["The remaining notes are on the crystal's structure and ground state.", "The crystal's strongest bonds, judged by their lengths, formed layers before its relaxation, and now form a three-dimensional network.", "The crystal lies 78 meV per atom above another structure of this formula, one from our own calculations in space group Cmcm too but with its atoms arranged differently."]}, "run_times": {"this_property": ["Our DFT code, r²SCAN+rVV10 single point with Bader charges (16 atoms, 96 k-points): 41 s on 4 vCPUs (Intel Xeon)."]}}